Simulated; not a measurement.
{"formula": "Pd9SnSb2", "space_group": "P4/mmm", "property": "relaxed structure and formation energy", "method": {"name": "r²SCAN", "program": "dft", "known_error": "On alloys and other crystals with few anions or none in our tests, it missed measured formation enthalpies by 0.05 eV per atom and volumes by 1.5% on average. Its competing phases and elements may have used any of our builds. Put on one zero, their energies agreed within 0.13 meV per atom in nine of ten, but about one magnetic run in fifty ended in another state."}, "notes": ["A learned potential took the relaxation's first steps, and DFT finished it. No distortion of lower symmetry was looked for, except any that an order of spins or orbitals brings, so the crystal may be unstable against one.", "The values with spin–orbit coupling rest on a further run, with no atom moved. All the others leave it out.", "The hull is built from a list of measured and predicted phases of these elements, in the same method. Most of those were relaxed by a learned potential and then loosely by DFT, which in a few left the potential's cell as it was.", "In our tests the cohesive energies of 22 transition metals missed by 0.4 eV per atom on average, and a compound carries its elements' errors in proportion.", "The states at the Fermi level are averaged over about 0.1 eV.", "A label such as Pd1 counts that element's sites, in the structure's order.", "The formation energy is relative to fcc Pd (ferromagnetic in r²SCAN, unlike the real metal; the moments lower that metal by about 10 meV per Pd atom), grey Sn and rhombohedral Sb.", "Our list of phases has no other structure of this formula, so none was compared.", "r²SCAN puts grey tin, the reference for Sn, about 0.1 eV per atom too far below white tin, the metal (against the real difference in Mehl et al., arXiv:2010.07168). So a metal's formation energy can be about 0.1 eV too high for each Sn atom, as our fit to measured intermetallics also finds, with a wide scatter. That changes its energy above the hull only where elemental Sn is a competing phase."], "values": {"formation_energy_eV_per_atom": -0.403, "energy_above_hull_meV_per_atom": 48, "cohesive_energy_eV_per_atom": 4.17, "band_gap_eV": 0.0, "states_at_fermi_level_per_eV_per_atom": 0.55, "unenhanced_sommerfeld_coefficient_mJ_per_K2_per_mol_of_atoms": 1.29, "density_g_per_cm3": 11.29, "volume_Å3_per_atom": 16.17, "magnetic_order": "none", "formation_energy_with_spin_orbit_eV_per_atom": -0.397, "band_gap_with_spin_orbit_eV": 0.0, "states_at_fermi_level_with_spin_orbit_per_eV_per_atom": 0.55, "dimensions_of_bonding": 3, "is_polar": false, "nearest_neighbours_Å": {"Pd–Pd": 2.83, "Pd–Sb": 2.83, "Pd–Sn": 2.83}, "neighbours": {"Pd1": "8 Pd at 2.83 Å and 4 Sn at 2.84 Å [cuboctahedron]", "Pd2": "8 Pd (4 at 2.83 and 4 at 2.84 Å) and 4 Sb at 2.85 Å [cuboctahedron]", "Pd3": "8 Pd (4 at 2.83 and 4 at 2.85 Å) and 4 Sb at 2.84 Å [cuboctahedron]", "Pd4": "2 Sb at 2.83 Å, 8 Pd (2 at 2.83, 4 at 2.84 and 2 at 2.85 Å) and 2 Sn at 2.83 Å [cuboctahedron]", "Sn": "12 Pd (8 at 2.83 and 4 at 2.84 Å) [cuboctahedron]", "Sb": "12 Pd (4 at 2.83, 4 at 2.84 and 4 at 2.85 Å) [cuboctahedron]"}, "shortest_distances_of_other_pairs_Å": {"Sn–Sb": 3.99}, "lowest_mixture_of_other_formulas": [{"formula": "Pd20Sb7", "space_group": "R-3", "share_of_atoms": 0.6, "formation_energy_eV_per_atom": -0.439, "structure_is_from": "the Materials Project"}, {"formula": "Pd3Sn", "space_group": "Pm-3m", "share_of_atoms": 0.333, "formation_energy_eV_per_atom": -0.5, "structure_is_from": "the Materials Project"}, {"formula": "Pd5Sb", "space_group": "C2/m", "share_of_atoms": 0.067, "formation_energy_eV_per_atom": -0.315, "structure_is_by_analogy": true}], "energy_above_that_mixture_meV_per_atom": 48}, "structure": {"cell": {"a": 4.018, "c": 12.024}, "sites": [["Pd", "1a", 0, 0, 0], ["Pd", "2e", 0, 0.5, 0.5], ["Pd", "2g", 0, 0, 0.3341], ["Pd", "4i", 0, 0.5, 0.1662], ["Sn", "1c", 0.5, 0.5, 0], ["Sb", "2h", 0.5, 0.5, 0.3322]], "relaxed_in": "r²SCAN", "before_relaxation": {"source": "a calculated one from the Alexandria database", "space_group": "P4/mmm", "cell": {"a": 4.057, "c": 12.104}, "sites": [["Pd", "1a", 0, 0, 0], ["Pd", "2e", 0, 0.5, 0.5], ["Pd", "2g", 0, 0, 0.3344], ["Pd", "4i", 0, 0.5, 0.1667], ["Sn", "1c", 0.5, 0.5, 0], ["Sb", "2h", 0.5, 0.5, 0.3322]]}}, "notes_on_the_results": {"notes": ["No lower state came from starting with parallel spins."]}, "run_times": {"relaxation_and_ground_state": ["The learned potential PET-MAD, first guess at the structure, which DFT may not use (12 atoms): 14 s on 4 vCPUs (Intel Xeon).", "r²SCAN single point, 5 runs (12 atoms): from 7 s (144 k-points, light settings) to 18 s (144 k-points, spin-polarised, light settings) on 4 vCPUs (AMD EPYC), summing to 68 s.", "r²SCAN relaxation (12 atoms, 243 k-points, 5 steps): 8 s on 16 vCPUs (AMD EPYC).", "r²SCAN single point with band energies (12 atoms, 256 k-points, bands at 115 k-points): 11 s on 16 vCPUs (AMD EPYC).", "r²SCAN single point with density of states (12 atoms, 147 k-points, 1,176-point k-mesh for the density of states): 13 s on 16 vCPUs (AMD EPYC).", "r²SCAN+SOC single point with density of states (12 atoms, 147 k-points, 1,176-point k-mesh for the density of states): 26 s on 16 vCPUs (AMD EPYC).", "Together these used 21 vCPU-minutes."]}}